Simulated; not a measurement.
{"subject": "Segregation of B to the coincidence interface of Ir(111) with N-terminated WC-type TaN(0001)", "series": ["Guests at the coincidence interface of Ir(111) with N-terminated WC-type TaN(0001), in which the guest changes", "B at the interfaces of Ir (fcc), in which the other material or the faces that meet changes"], "method": "Plane-wave PAW r²SCAN, at a cutoff of 570 eV, with no spin–orbit coupling, zero-point energy or entropy. The periodic cell has 184 sites and one guest for every 1.02 nm² of the interface, 10.9 Å from its images. Its size is fixed, and its second interface, whose atoms are held, is 12.8 Å away across the Ir. The learned potential PET-MAD proposed forms at the interface from 106 starts. r²SCAN relaxed 7 of those forms, mostly the likeliest to be lowest. The perfect crystal, in a cell of 108 sites, was searched likewise. The starts had the guest both on sites and in holes, and an atom that it replaces goes to the perfect crystal. A guest beside a vacancy wasn't tried, and a large one may lie lower there. Nor was it tried on the sites of the TaN or inside that, where it may lie lower. Relaxations ran to 0.015 eV/Å, looser than the program's default, on 4 k-points with a Gaussian smearing of 0.25 eV. Each energy is a single point on 25 k-points, at a smearing of 0.15 eV, with a search for lower electronic states, extrapolated to no smearing. In those the program solves a few k-points and interpolates to the rest, which isn't its default, and the search's trials take a coarser mesh. The other cells' meshes are about as dense. The other methods are such single points on r²SCAN's lowest structures, scaled to their own volume of Ir: PBEsol (480 eV, lengths × 0.9959) and RPBE (480 eV, lengths × 1.011). Neighbours are an element's atoms up to 1.25 times as far as its nearest. A segregation energy is a form's energy less that of the guest's lowest form in the perfect crystal, so a negative one means that the interface binds it. Whether the guest would dissolve or precipitate isn't tested.", "known_errors": "In our tests on 6 cases at interfaces, twice the area moved the lowest segregation energy by 0.04 eV on average (8% of the mean size, and at most 0.11 eV), and the change in the work of separation by 0.07 eV on average (8% of the mean size, and at most 0.18 eV). Harder searches on other potentials found a form over 0.05 eV lower, in the bulk or at the interface, in none of 20 random cases, and on the faces in 4 of 20. None of those tests had a compound wire or SiO2. ", "lab_check": "Too few measurements could be compared to pass or fail our segregation energies at interfaces. Against the only one, a loosely measured enthalpy at Al's interface with Al₂O₃, r²SCAN bound the guest too weakly, by 57% of the measured size.", "clean_interface": {"method": "r²SCAN", "surface_cells_of_wire_and_partner": [16, 13], "angle_between_their_shortest_lattice_vectors_deg": 13.9, "wire_strain_percent": 0, "partner_principal_strains_percent": [2.7, 2.7], "wire_thickness_A": 12.8, "partner_thickness_A": 10.0, "wire_atoms_in_a_full_layer": 16, "wire_atoms_added_at_the_interface": -3, "wires_outer_layers": [{"atoms": 13, "spacing_from_the_partners_first_layer_A": 1.84}], "pairs_across_the_interface": {"Ir-N": {"shortest_A": 1.97, "within_2.54_A": {"pairs_per_nm2": 12.7, "mean_A": 1.99}}, "Ir-Ta": {"shortest_A": 3.02, "within_3.73_A": {"pairs_per_nm2": 28.3, "mean_A": 3.42}}}, "work_of_separation_J_m2": 2.95, "parted_face": "The faces keep the interface's own arrangement or number of atoms, so they aren't both perfect.", "work_of_adhesion_against_a_perfect_face_J_m2": 2.29, "work_of_parting_one_layer_within_the_wire_J_m2": 4.73, "found_by": "learned potentials' searches over translations and the number of the wire's atoms, with the lowest forms relaxed in r²SCAN. The orientation and termination were chosen, and the interface was kept sharp."}, "in_the_perfect_crystal": [{"form": "interstitial", "r²SCAN": {"nearest_site_of_the_clean_cell_A": 1.92, "guest_to_neighbours_A": {"Ir": [2.05, 2.05, 2.05, 2.05, 2.05, 2.05]}, "guest_Voronoi_volume_A3": 8.6, "largest_move_of_the_host_A": 0.13, "guest_Bader_charge_e": 0.39}}, {"form": "in place of Ir", "r²SCAN": {"site_without_the_guest": {"neighbours": "12 Ir at a mean 2.72 Å", "Voronoi_volume_A3": 14.2}, "guest_off_that_site_A": 1.4, "guest_to_neighbours_A": {"Ir": [2.04, 2.04, 2.04, 2.04, 2.45]}, "guest_Voronoi_volume_A3": 12.5, "largest_move_of_the_host_A": 0.07, "guest_Bader_charge_e": 0.48, "above_the_lowest_eV": 0.61}}], "at_the_interface": [{"form": "in place of Ir, 0.6 Å from the plane (the roomiest site)", "such_places_per_nm2": 0.98, "r²SCAN": {"site_without_the_guest": {"neighbours": "1 N at a mean 2.02 Å and 6 Ir at a mean 2.71 Å", "Voronoi_volume_A3": 15.9}, "guest_off_that_site_A": 1.19, "guest_to_neighbours_A": {"N": [1.38], "Ir": [1.9]}, "guest_Voronoi_volume_A3": 16.3, "largest_move_of_the_host_A": 0.56, "guest_Bader_charge_e": 1.35, "segregation_energy_eV": -1.89}}, {"form": "in place of Ir, 0.6 Å from the plane", "such_places_per_nm2": 0.98, "r²SCAN": {"site_without_the_guest": {"neighbours": "1 N at a mean 1.98 Å and 8 Ir at a mean 2.73 Å", "Voronoi_volume_A3": 14.3}, "guest_off_that_site_A": 1.04, "guest_to_neighbours_A": {"N": [1.45]}, "guest_Voronoi_volume_A3": 11.9, "largest_move_of_the_host_A": 0.51, "guest_Bader_charge_e": 1.17, "segregation_energy_eV": -1.66}}, {"form": "in place of Ir, 0.6 Å from the plane", "such_places_per_nm2": 0.98, "r²SCAN": {"site_without_the_guest": {"neighbours": "1 N at a mean 1.97 Å and 7 Ir at a mean 2.69 Å", "Voronoi_volume_A3": 15.5}, "guest_off_that_site_A": 0.99, "guest_to_neighbours_A": {"N": [1.45]}, "guest_Voronoi_volume_A3": 13.4, "largest_move_of_the_host_A": 0.44, "guest_Bader_charge_e": 1.18, "segregation_energy_eV": -1.64}}, {"form": "interstitial, 1.5 Å from the plane", "such_places_per_nm2": 0.98, "r²SCAN": {"nearest_site_of_the_clean_cell_A": 1.91, "guest_to_neighbours_A": {"Ir": [2.05, 2.08, 2.08, 2.27, 2.52], "N": [2.74, 3.1, 3.26]}, "guest_Voronoi_volume_A3": 13.7, "largest_move_of_the_host_A": 0.41, "guest_Bader_charge_e": 0.51, "segregation_energy_eV": -1.35}}, {"form": "interstitial, 1.5 Å from the plane", "such_places_per_nm2": 0.98, "r²SCAN": {"nearest_site_of_the_clean_cell_A": 2.13, "guest_to_neighbours_A": {"Ir": [2.1, 2.14, 2.2, 2.21, 2.43], "N": [2.82, 3.05, 3.36]}, "guest_Voronoi_volume_A3": 12.2, "largest_move_of_the_host_A": 0.52, "guest_Bader_charge_e": 0.45, "segregation_energy_eV": -1.2}}, {"form": "in place of Ir, 0.6 Å from the plane", "such_places_per_nm2": 0.98, "r²SCAN": {"site_without_the_guest": {"neighbours": "1 N at a mean 1.99 Å and 7 Ir at a mean 2.71 Å", "Voronoi_volume_A3": 14.8}, "guest_off_that_site_A": 1.17, "guest_to_neighbours_A": {"N": [1.41]}, "guest_Voronoi_volume_A3": 14.0, "largest_move_of_the_host_A": 0.45, "guest_Bader_charge_e": 1.19, "segregation_energy_eV": -1.15}}, {"form": "in place of Ir, 0.3 Å from the plane (the tightest site)", "such_places_per_nm2": 0.98, "r²SCAN": {"site_without_the_guest": {"neighbours": "1 N at a mean 1.98 Å and 9 Ir at a mean 2.71 Å", "Voronoi_volume_A3": 13.3}, "guest_off_that_site_A": 1.07, "guest_to_neighbours_A": {"N": [1.39]}, "guest_Voronoi_volume_A3": 11.9, "largest_move_of_the_host_A": 0.1, "guest_Bader_charge_e": 1.17, "segregation_energy_eV": -0.83}}], "lowest_form": {"segregation_energy_eV": {"r²SCAN": -1.89, "PBEsol": -1.65, "RPBE": -1.6}, "agreement": "The methods agree on the sign. In r²SCAN, PBEsol and RPBE the interface binds the guest. They span 0.29 eV, or 15% of the largest."}, "cohesion": {"method": "The cell is parted between its two materials by 13 Å of vacuum, with a dipole correction, and relaxed. The change in the work of separation is the guest's energy on the faces less that in its lowest form at the interface (Rice and Wang's measure), so a positive one strengthens it and a negative one embrittles it. This is ideal brittle parting, with no plasticity, and it matters only as far as the guest gathers there. r²SCAN relaxed 4 of the potential's forms on the faces. Some places that would also draw an added Ir atom out of the perfect crystal aren't counted for an added guest. The two materials stay joined at the cell's second interface.", "lab_check": "This sort missed its lab check, of the sign of a guest's effect on adhesion. With the guest in the lowest form that counted on either face, r²SCAN (in some cases r²SCAN+rVV10) had the right sign in 12 of 13 cases where it lowers a measured adhesion, and in 6 of 11 where it raises one (3 of 11 before we found values on oxides' faces unsound, and stopped counting them). With the guest kept on the wire's face those were 9 of 13 and 9 of 11. Most of the measurements are loose, and a bare face can be far more reactive than a real one.", "doubts": ["Some of these results are doubtful; see the notes after them."], "with_the_guest_on_the_face_of_the_wire": {"form": "added, 0.4 Å beyond the outermost plane of the face of Ir", "r²SCAN": {"guest_to_neighbours_A": {"Ir": [1.94, 1.94, 2.11]}, "largest_move_of_the_host_A": 0.55, "guest_Bader_charge_e": 0.73, "change_in_work_function_eV": 0.11, "segregation_energy_eV": -1.99}, "change_in_work_of_separation_eV_per_guest": {"r²SCAN": -0.1, "PBEsol": -0.21, "RPBE": -0.12}, "at_this_coverage": {"r²SCAN": {"J_m2": -0.02, "percent_of_the_clean_work": -0.5}}, "agreement": "The methods agree on the sign. In r²SCAN, PBEsol and RPBE it lowers the work of this parting, which isn't the easiest. They span 0.11 eV, or 52% of the largest."}, "with_the_guest_on_the_face_of_the_other_material": {"form": "added, 0.5 Å beyond the outermost plane of the face of TaN", "r²SCAN": {"guest_to_neighbours_A": {"N": [1.49, 1.49, 1.49]}, "largest_move_of_the_host_A": 0.34, "guest_Bader_charge_e": 2.18, "change_in_work_function_eV": -0.08, "segregation_energy_eV": -2.16}, "change_in_work_of_separation_eV_per_guest": {"r²SCAN": -0.28, "PBEsol": -0.59, "RPBE": -0.15}, "at_this_coverage": {"r²SCAN": {"J_m2": -0.04, "percent_of_the_clean_work": -1.5}}, "agreement": "The methods agree on the sign. In r²SCAN, PBEsol and RPBE it lowers the work of separation of the interface. They span 0.44 eV, or 75% of the largest."}, "notes_on_the_results": {"doubts": ["So its faces are metastable, and the value of a guest that disturbs them is unsure by up to about 0.5 eV."]}}, "structure": {"about": "The lowest form at the interface, relaxed in r²SCAN, in Å, from the guest outwards. The interface is normal to z.", "cell": [[10.875, 0.0, 0.0], [-5.437, 9.418, 0.0], [-0.442, 0.39, 22.833]], "atoms": "B 0.00 0.00 0.00; N -0.01 -0.02 1.38; Ir 0.03 0.04 -1.90; Ir -0.19 -3.16 -0.33; Ta 1.21 1.21 2.69; Ta -1.69 0.43 2.68; Ta 0.43 -1.70 2.68; Ir -2.64 1.79 -0.33; Ir 2.89 1.44 -0.32; N 2.87 0.78 1.54; N -2.15 2.08 1.55; N 0.84 2.90 1.50; N 2.09 -2.22 1.51; N -2.97 -0.74 1.50; N -0.76 -2.94 1.55; Ir -2.63 0.09 -2.42; Ir 1.32 -2.29 -2.41; Ir -1.37 -2.28 -2.44; Ir 1.41 2.31 -2.40; Ir -1.27 2.40 -2.43; Ir 2.74 -0.01 -2.43; Ir -3.88 -0.69 -0.26; Ir 2.58 -3.01 -0.25; Ir 1.36 3.75 -0.23; N -0.02 -0.03 4.13; Ta -0.86 3.34 2.66; Ta 3.32 -0.97 2.65; Ir -2.94 -3.21 -0.27; Ta -2.51 -2.44 2.65; Ir -1.30 4.19 -0.28; Ir 4.30 -0.93 -0.28; Ir 0.03 -1.50 -4.66; Ir -1.30 0.83 -4.66; Ir 1.38 0.82 -4.66; N 0.80 2.87 4.17; N 2.89 0.71 4.18; N 2.07 -2.19 4.16; N -2.12 2.13 4.18; N -2.95 -0.77 4.15; N -0.85 -2.93 4.18; Ir -4.06 -2.30 -2.44; Ir -0.01 -4.68 -2.50; Ta 4.13 1.91 2.74; Ir 4.10 -2.34 -2.44; Ta 2.06 4.10 2.69; Ir -4.03 2.42 -2.50; Ta -3.77 2.60 2.74; Ta 2.51 -3.89 2.68; Ta -4.63 -0.28 2.67; Ta -0.42 -4.59 2.74; N 4.98 -1.49 1.50; N -5.09 1.47 1.62; Ir -5.33 1.59 -0.35; Ir -2.67 -1.51 -4.65; Ir 2.74 -1.52 -4.65; Ir 0.05 3.17 -4.65; Ir -4.09 4.02 -0.34; Ta -1.70 0.44 5.56; Ta 1.22 1.17 5.58; Ta 0.39 -1.73 5.56; Ir -5.38 0.00 -2.46; Ir 2.76 -4.63 -2.46; N -4.19 4.26 1.62; Ir 1.39 -3.86 -4.66; Ir -1.33 -3.87 -4.68; Ir -4.02 0.83 -4.68; N 4.20 -4.38 1.51; Ir -2.66 3.19 -4.68; Ir 2.75 3.17 -4.67; Ir 4.11 0.82 -4.69; Ta 3.31 -1.00 5.56; Ta -0.87 3.34 5.57; Ta -2.54 -2.46 5.56; N 4.99 -1.48 4.15; N -5.05 1.41 4.20; Ta 5.42 -3.16 2.68; N -0.03 -0.04 6.98; Ir -1.32 -0.71 -6.88; Ir 1.41 -0.74 -6.88; Ir 0.06 1.63 -6.88; Ta 2.06 4.07 5.59; Ta 4.15 1.90 5.60; Ta -4.63 -0.28 5.56; Ta 2.48 -3.90 5.58; Ta -3.79 2.62 5.59; N 4.16 -4.38 4.16; Ir 4.12 -3.88 -4.67; N -4.20 4.32 4.21; Ir 5.48 -1.53 -4.67; Ir 0.04 -3.07 -6.89; Ir -6.75 2.35 -2.50; Ir -2.67 1.63 -6.90; N -2.95 -0.77 6.94; N 2.05 -2.20 6.97; N -2.10 2.14 6.97; N 2.88 0.69 6.99; Ir 2.77 1.62 -6.90; Ir 5.49 -4.67 -2.44; N 0.80 2.86 7.01; N -0.87 -2.95 6.98; Ir -5.39 3.18 -4.70; Ir -6.82 3.88 -0.33; Ir -2.68 -3.07 -6.90; Ir -4.04 -0.73 -6.91; Ir 2.78 -3.10 -6.91; Ir 4.12 -0.75 -6.90; Ir -1.29 3.97 -6.91; Ir 1.41 3.98 -6.90; N 7.09 -3.62 1.49; N -7.07 3.64 1.62; Ta 5.41 -3.18 5.55; Ta -1.70 0.40 8.44; Ta 0.37 -1.77 8.46; Ta 1.21 1.17 8.50; N 4.97 -1.48 6.94; N -5.05 1.41 6.97; Ir -5.40 1.61 -6.88; Ir -4.02 3.99 -6.87; N 7.09 -3.66 4.16; N -7.14 3.60 4.22; Ir 0.03 0.09 -9.11; Ta 3.30 -0.98 8.44; Ir 6.84 -3.87 -4.67; Ta -0.89 3.36 8.48; Ta -2.57 -2.50 8.44; N 4.15 -4.38 6.97; N -4.20 4.31 6.99; Ir 5.49 -3.09 -6.90; Ta -5.88 4.79 5.61; Ir -1.30 -2.24 -9.11; Ir 1.41 -2.27 -9.09; Ir -2.68 0.09 -9.13; Ir 1.43 2.42 -9.11; Ir 2.77 0.03 -9.13; Ir -1.32 2.43 -9.15; Ta -4.63 -0.29 8.41; Ta -3.76 2.61 8.45; Ta 2.45 -3.89 8.45; N -0.08 -0.14 9.63; Ta 2.04 4.04 8.49; Ta 4.18 1.91 8.49; Ir 8.14 -4.69 -2.45; N -2.08 2.03 9.59; N -3.00 -0.83 9.55; N 2.06 -2.13 9.62; N 2.95 0.73 9.61; N 0.73 2.90 9.69; N -0.99 -3.03 9.62; Ir 0.05 -4.63 -9.06; Ir -4.01 -2.28 -9.14; Ir -4.07 2.41 -9.09; Ir 4.12 2.40 -9.09; Ir 4.15 -2.33 -9.12; Ir -6.76 3.99 -6.87; Ta 5.37 -3.17 8.42; Ir -2.63 -4.62 -9.11; Ir 2.79 -4.67 -9.08; N 7.07 -3.68 6.96; N -7.14 3.58 7.02; Ir 5.46 0.04 -9.12; N -4.93 1.36 9.58; N 4.99 -1.42 9.55; N 4.11 -4.26 9.61; N -4.09 4.25 9.66; Ir 1.41 0.87 -11.24; Ta -5.86 4.76 8.50; Ir 0.10 -1.36 -11.37; Ir -1.38 0.99 -11.36; Ir 5.53 -4.67 -9.13; Ir -2.64 -1.43 -11.30; Ir 2.79 -1.66 -11.35; Ir 1.43 -3.85 -11.16; Ir -1.19 -3.72 -11.28; Ir -0.26 3.57 11.41; Ir -4.12 0.87 -11.29; Ir 2.83 3.20 -11.28; Ir 4.05 0.75 -11.37; Ir -2.83 3.25 -11.30; N 6.98 -3.65 9.58; N -7.10 3.58 9.72; Ir 5.50 -1.57 -11.30; Ir 4.22 -4.00 -11.31; Ir -5.49 3.24 -11.32; Ir 6.98 -3.86 -11.31"}, "run_times": ["relaxations with the learned potential PET-MAD, which propose the guest's sites, 4 runs (108 to 184 atoms): 107 to 608 s each on 16 vCPUs (AMD EPYC, Intel Xeon).", "r²SCAN relaxation, 3 runs (108 to 109 atoms): 135 to 345 s each on 8 vCPUs (AMD EPYC).", "r²SCAN single point, with a search for lower electronic states, in the DFT code, 11 runs (108 to 185 atoms): 302 to 4,714 s each on 16 vCPUs (AMD EPYC, Intel Xeon).", "PBEsol stresses of the perfect crystal, for its lattice, in the DFT code (1 atoms): 5 s on 16 vCPUs (AMD EPYC).", "PBEsol single point, with a search for lower electronic states, in the DFT code, 2 runs (109 to 184 atoms): 189 to 3,421 s each on 16 vCPUs (AMD EPYC, Intel Xeon).", "PBEsol single point, with a search for lower electronic states, in the DFT code, 3 runs (108 to 184 atoms): 21 to 45 s each on one H200.", "RPBE stresses of the perfect crystal, for its lattice, in the DFT code (1 atoms): 5 s on 16 vCPUs (AMD EPYC).", "RPBE single point, with a search for lower electronic states, in the DFT code, 2 runs (109 to 184 atoms): 202 to 1,575 s each on 16 vCPUs (AMD EPYC, AMD EPYC 9755).", "RPBE single point, with a search for lower electronic states, in the DFT code, 3 runs (108 to 184 atoms): 22 to 53 s each on one H200.", "r²SCAN relaxation, 16 runs (184 to 185 atoms): 375 to 3,413 s each on 16 vCPUs (AMD EPYC, AMD EPYC 9755, Intel Xeon, Intel Xeon 6975P-C).", "r²SCAN relaxation (184 atoms): 28 s on one H200.", "r²SCAN relaxation (184 atoms): 34 s on one H100.", "r²SCAN single point, with a search for lower electronic states, in the DFT code (184 atoms): 321 s on one H200.", "r²SCAN single point, with a search for lower electronic states, in the DFT code, 3 runs (184 to 185 atoms): 171 to 435 s each on one H100.", "PBEsol single point, with a search for lower electronic states, in the DFT code, 3 runs (184 to 185 atoms): 56 to 64 s each on one H100.", "RPBE single point, with a search for lower electronic states, in the DFT code, 3 runs (184 to 185 atoms): 59 to 70 s each on one H100."]}